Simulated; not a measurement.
{"formula": "K4ScPu3S8", "space_group": "R-3m", "property": "relaxed structure and formation energy", "method": {"name": "r²SCAN+rVV10", "program": "dft", "known_error": "On compounds of Pa to Cm in our tests, with or without rVV10, it missed over 50 measured formation enthalpies by 0.07 to 0.08 eV per atom and 147 volumes by 2.2% on average."}, "notes": ["A learned potential took the relaxation's first steps, and DFT finished it. No distortion of lower symmetry was looked for, except any that an order of spins or orbitals brings, so the crystal may be unstable against one.", "The values with spin–orbit coupling rest on a further run, with no atom moved and the spins started along c. All the others leave it out. With Pa to Cm we haven't tested the coupling's effect on the formation energy against measurement, and it can differ much between functionals and between programs.", "The hull is built from a list of measured and predicted phases of these elements, in the same method. Most of those were relaxed by a learned potential and then loosely by DFT, which in a few left the potential's cell as it was.", "In our tests the cohesive energies of 22 transition metals missed by 0.4 eV per atom on average, and a compound carries its elements' errors in proportion.", "In our tests the cohesive energies of Th to Cm missed by up to 1 eV per atom.", "The density takes Pu's mass number as 244.", "A label such as K1 counts that element's sites, in the structure's order.", "The formation energy is relative to bcc K, hcp Sc (ferromagnetic in r²SCAN+rVV10, unlike the real metal; the moments lower that metal by about 40 meV per Sc atom), distorted δ-Pu (not its usual form, antiferromagnetic in r²SCAN+rVV10, unlike the real metal) and orthorhombic S₈.", "Our list of phases has no other structure of this formula, so none was compared.", "A partly filled 5f shell has several states in r²SCAN, and a calculation can end in one that is up to 0.1 eV per atom above the lowest, with another gap and another ranking of the magnetic orders.", "The moments on plutonium are the spins alone, without the orbital moment, which opposes the spin and is usually as large or larger. The real moments on plutonium, and their order, may be quite different, or they may vanish. With five 5f electrons plutonium's real moment is about 1 μB at most, and with six it is zero, so a larger spin here doesn't mean a larger real moment.", "Plutonium has no stable isotope, so this crystal is radioactive.", "Whether the band gap is direct is left open, since the calculated cell is nearly 4 copies of a smaller one, whose bands it folds together. r²SCAN puts the filled 5f levels of plutonium too high and the empty ones too low, so the real gap may be much wider than r²SCAN's.", "With spin–orbit coupling a gap in r²SCAN+rVV10 is usually too narrow, so it needn't be nearer the real one than the gap without.", "r²SCAN+rVV10 can choose the wrong magnetic order, or give one to a crystal that really has none."], "caution": "Some of these results are doubtful; see the notes after them.", "structure": {"cell": {"a": 8.109, "c": 21.7}, "sites": [["K", "3a", 0, 0, 0], ["K", "9e", 0.5, 0, 0], ["Sc", "3b", 0, 0, 0.5], ["Pu", "9d", 0.5, 0, 0.5], ["S", "6c", 0, 0, 0.2365], ["S", "18h", 0.1588, 0.8412, 0.5668]], "relaxed_in": "r²SCAN+rVV10", "before_relaxation": {"source": "a calculated one from the Alexandria database", "space_group": "R-3m", "cell": {"a": 8.097, "c": 21.951}, "sites": [["K", "3a", 0, 0, 0], ["K", "9e", 0.5, 0, 0], ["Sc", "3b", 0, 0, 0.5], ["Pu", "9d", 0.5, 0, 0.5], ["S", "6c", 0, 0, 0.2336], ["S", "18h", 0.1604, 0.8396, 0.5657]]}}, "values": {"formation_energy_eV_per_atom": -1.985, "energy_above_hull_meV_per_atom": 8, "cohesive_energy_eV_per_atom": 4.71, "band_gap_eV": 0.7, "density_g_per_cm3": 4.8, "volume_Å3_per_atom": 25.74, "magnetic_order": "ferromagnetic", "kind_of_order_is_decided_in_this_method": false, "net_moment_μB_per_formula_unit": 15.0, "formation_energy_with_spin_orbit_eV_per_atom": -1.974, "band_gap_with_spin_orbit_eV": 0.59, "dimensions_of_bonding": 3, "is_polar": false, "nearest_neighbours_Å": {"Sc–S": 2.66, "Pu–S": 2.79, "K–S": 3.15}, "neighbours": {"K1": "6 S at 3.27 Å [KS₆ octahedron, angles 81 to 99°]", "K2": "6 S at 3.15 Å [KS₆ octahedron, angles 76 to 104°]", "Sc": "6 S at 2.66 Å [ScS₆ octahedron, angles 87 to 93°]", "Pu": "6 S (2 at 2.79 and 4 at 2.80 Å) [PuS₆ octahedron, angles 82 to 98°]", "S1": "3 Pu at 2.79 Å and 3 K at 3.15 Å", "S2": "1 Sc at 2.66 Å, 2 Pu at 2.80 Å and 3 K (2 at 3.15 and 1 at 3.27 Å)"}, "lowest_mixture_of_other_formulas": [{"formula": "KPuS2", "space_group": "R-3m", "share_of_atoms": 0.75, "formation_energy_eV_per_atom": -1.972, "structure_is_by_analogy": true}, {"formula": "KScS2", "space_group": "R-3m", "share_of_atoms": 0.25, "formation_energy_eV_per_atom": -2.056}], "energy_above_that_mixture_meV_per_atom": 8}, "notes_on_the_results": {"notes": ["Through its 6 S, Sc shares edges with 6 Pu. Through its 6 S, Pu shares edges with 2 Sc and 4 Pu. That count leaves out K.", "The magnetic order is undecided, since the lowest states are too close to rank with confidence.", "Spin–orbit coupling changes the gap by at most a third, and on average narrows the direct gaps by under a third of the least one, so the bands are taken not to be inverted by it."]}, "run_times": {"relaxation_and_ground_state": ["The learned potential PET-OMat, first guess at the structure, which DFT may not use (16 atoms): 7 s on 4 vCPUs (AMD EPYC).", "r²SCAN+rVV10 single point, 3 runs (16 atoms, spin-polarised): from 33 s (3×3×3 k-mesh, light settings) to 81 s (3×3×3 k-mesh) on 4 vCPUs (Intel Xeon), summing to 2.6 min.", "r²SCAN+rVV10 single point, 10 runs (spin-polarised): from 23 s (32 atoms, 25 k-points, light settings) to 6.9 min (32 atoms, 32 k-points, light settings) on 16 vCPUs, summing to 20 min.", "r²SCAN+rVV10 relaxation (16 atoms, 4×4×4 k-mesh, spin-polarised, 7 steps): 3.2 min on 16 vCPUs (Intel Xeon).", "r²SCAN+rVV10 single point with band energies, 3 runs (16 atoms, spin-polarised): from 27 s (3×3×3 k-mesh, bands at 12 k-points) to 87 s (100 k-points, bands at 51 k-points) on 16 vCPUs (Intel Xeon), summing to 2.7 min.", "r²SCAN+rVV10+SOC single point with band energies, 2 runs (16 atoms, 3×3×3 k-mesh): 3.3 min (bands at 12 k-points) and 14 min (with a search for the band edges over many further k-points) on 16 vCPUs (Intel Xeon).", "Together these used 12 vCPU-hours."]}}